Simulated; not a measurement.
{"formula": "Ta", "space_group": "Im-3m", "property": "dilute substitutional solute", "of": {"solute": "Ti"}, "method": {"name": "r²SCAN supercell, relaxed in a fixed cell and corrected for its strain", "program": "dft", "known_error": "In pure non-magnetic metals, plain r²SCAN missed 22 measured heats of solution by 0.13 eV on average and up to 0.5, 32 changes of volume by 0.6 Å³ and up to 3.8, with transition metals' the worst, and 18 bindings with a vacancy by 0.07 eV and up to 0.2, and all three heats at saturation were 0.3 to 0.7 eV too high."}, "notes": ["One atom of Ti took the place of one of Ta in a supercell of 54 atoms that repeats every 9.9 Å, and the atoms were relaxed in the fixed cell.", "No site between the atoms was calculated. Each relaxation kept its starting symmetry, so a lower form with less would have been missed. Zero-point motion and the entropy of vibrations are left out.", "The values leave out spin–orbit coupling.", "The remaining notes are on the crystal's structure and ground state.", "A real form can lie above another if it is made at high pressure or temperature. DFT can also misrank two forms, as r²SCAN puts rutile above anatase, and hcp Co above bcc."], "caution": "The crystal's structure or ground state is in some doubt; see the notes after the results.", "structure": {"cell": {"a": 3.305}, "sites": [["Ta", "2a", 0, 0, 0]], "relaxed_in": "r²SCAN", "starting_structure": "a measured one from the Crystallography Open Database"}, "values": {"replaces": "Ta", "heat_of_solution_from_its_element_eV": 0.23, "heat_of_solution_at_saturation_eV": 0.23, "change_of_volume_Å3_per_solute_atom": -1.0, "strongest_binding_with_a_neighbouring_vacancy_eV": 0.22}, "ground_state": {"method": "r²SCAN", "program": "dft", "energy_above_hull_meV_per_atom": 9, "magnetic_order": "none"}, "notes_on_the_results": {"notes": ["Its heat of solution is 0.23 eV, counted from ω-Ti (space group P6/mmm, lower in r²SCAN than its usual form). None of the compounds of Ti that were calculated would form first, so the heat at saturation is the same. The higher that is, the less dissolves.", "Relaxing moves the nearest atoms: 14 Ta by under 0.01 Å on average. By the cell's stress and the host's bulk modulus, each atom of Ti would shrink the crystal by 1.0 Å³, or 5% of a mean atom's volume. The Ti has next to no moment.", "Its binding energy with a vacancy of Ta at 2.86 Å is 0.22 eV, so they attract. There the Ti moves 0.33 Å towards the empty site. With other neighbours it is 0.16 eV for Ta at 3.30 Å. Each is counted from the solute and the vacancy in cells of their own, with every cell corrected for its strain.", "The remaining notes are on the crystal's structure and ground state.", "The crystal lies 9 meV per atom above another structure of this formula, a measured one (COD 2105715) in space group P-42_1m."]}, "run_times": {"this_property": ["Choice of a supercell: 4 s on 16 vCPUs (Intel Xeon).", "r²SCAN single point, 3 runs (1 atom, 6,912 k-points): 4 to 5 s each on 4 vCPUs (AMD EPYC), summing to 14 s.", "r²SCAN single point, 8 runs: from 24 s (53 atoms, 3×3×3 k-mesh, spin-polarised) to 1.7 min (53 atoms, 128 k-points) on 16 vCPUs (AMD EPYC), summing to 7.5 min.", "r²SCAN relaxation in a fixed cell, 8 runs (3×3×3 k-mesh): from 13 s (54 atoms, 3 steps) to 81 s (53 atoms, 9 steps) on 16 vCPUs (AMD EPYC), summing to 5.2 min.", "Together these used 3.4 vCPU-hours.", "Its runs, timed or not, include those on the perfect crystal, but not any shared ones behind its elements' energies and its competing phases."]}}